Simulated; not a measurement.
{"formula": "NpBrCl2", "space_group": "Cc", "property": "magnetic ground state among collinear orders", "method": {"name": "r²SCAN+rVV10", "program": "dft", "known_error": "On compounds of Ce, Yb and the actinides in our tests, it told rightly whether a magnet has a net moment or is an antiferromagnet in 29 of 41, and gave moments to 30 of 43 that have no magnetic order."}, "notes": ["The moments are spins alone, and a site's is that within a sphere whose radius is about 0.4 of its atom's shortest bond.", "The values with spin–orbit coupling rest on a further run, with no atom moved and the spins started along c. All the others leave it out. A small change in an actinide's spin doesn't show that the coupling matters little.", "A partly filled 5f shell has several states in r²SCAN, and a calculation can end in one that is up to 0.1 eV per atom above the lowest, with another gap and another ranking of the magnetic orders.", "The moments on neptunium are the spins alone, without the orbital moment, which opposes the spin and is usually as large or larger. The real moments on neptunium, and their order, may be quite different, or they may vanish.", "r²SCAN puts the filled 5f levels of neptunium too high and the empty ones too low, so the real gap may be much wider than r²SCAN's, as it was by 1.5 to 2 eV in our tests of three dioxides."], "caution": "Some of these results are doubtful; see the notes after them.", "structure": {"cell": {"a": 6.547, "b": 11.716, "c": 7.306, "beta": 109.88}, "sites": [["Np", "4a", 0, 0.0917, 0], ["Br", "4a", 0.2655, 0.0838, 0.7531], ["Cl", "4a", 0.2644, 0.2461, 0.2493], ["Cl", "4a", 0.2681, 0.426, 0.7478]], "relaxed_in": "r²SCAN+rVV10", "starting_structure": "a calculated one from the Alexandria database"}, "values": {"magnetic_order": "ferromagnetic", "kind_of_order_is_decided_in_this_method": false, "net_moment_μB_per_formula_unit": 4.0, "magnetisation_T": 0.35, "site_moments_μB": {"Np": 3.68}, "with_spin_orbit": {"sizes_of_spin_moments_μB": {"Np": 3.55}, "net_spin_moment_μB_per_formula_unit": 3.88}, "without_it_on_the_same_k_points": {"sizes_of_spin_moments_μB": {"Np": 3.68}, "net_spin_moment_μB_per_formula_unit": 4.0}, "list_of_orders": [{"order": "spins opposed in half of the Np–Np pairs at 4.24 Å and half at 5.45 Å", "energy_meV_per_magnetic_atom": -0.9}, {"order": "spins opposed in none of the Np–Np pairs at 4.24 Å and all at 5.45 Å", "energy_meV_per_magnetic_atom": -0.9}, {"order": "spins opposed in all of the Np–Np pairs at 4.24 Å and none at 5.45 Å", "energy_meV_per_magnetic_atom": -0.8}, {"order": "parallel spins", "energy_meV_per_magnetic_atom": 0}]}, "ground_state": {"method": "r²SCAN+rVV10", "program": "dft", "energy_above_hull_meV_per_atom": 125}, "notes_on_the_results": {"notes": ["By their coarse meshes of k-points, the list's energies can be several meV off.", "The lowest orders that were compared lie within 1 meV per magnetic atom of each other, so in this method the crystal would order only below about 10 K, if at all, unless other pairs of spins couple more strongly.", "The magnetic order is undecided, since the lowest states are too close to rank with confidence. One of them has opposed spins and no net moment, and the values are for another. The pairs that Cl bridges at over 140° are Np–Cl–Np at 5.45 Å (176°).", "This is the lowest state found from 13 collinear starts. The list's distances and energies, per Np, are from rougher runs with fewer k-points, on the structure relaxed from parallel spins. With the full k-points, and relaxed only where that promised a gain, the best other state lies 0.1 meV per Np higher. The gap depends on the order: in r²SCAN+rVV10 and on the same k-points, another state, with opposed spins and no net moment, has a gap that is 0.21 eV wider. In the rougher runs, an opposed order at 0.0 meV per Np has a gap in r²SCAN+rVV10 that is 0.33 eV wider than parallel spins'. The list leaves out further states, from 0.0 up."]}}